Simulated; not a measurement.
{"formula": "YCuO2", "space_group": "P6_3/mmc", "property": "point defect", "of": {"defect": "interstitial Cu"}, "method": {"name": "r²SCAN supercell at one k-point, searched from several starting structures in PBEsol, corrected for its size, and set against HSE06's band edges", "program": "VASP 6.6.1, with our DFT code for the band edges and the permittivity, and pydefect 0.10.1 for the correction", "known_error": "This sort of defect wasn't checked systematically, but donors' levels deeper than 0.1 eV were 0.4 eV from measured ones on average, and anion vacancies' 0.6 eV; formation energies were 0.5 eV off for Schottky and Frenkel pairs, nearly all in halides, and a like calculation of neutral oxygen vacancies was 0.8 eV off."}, "notes": ["Charges from +3 to −3 were calculated, in a supercell of 72 atoms whose images lie 10.6 Å apart. There, at one mean-value k-point, away from Γ, VASP relaxed 14 defect structures with PBEsol, and then, with r²SCAN, the best at each charge that the defect held. A relaxation stops, often at its first step in the second functional, once it is predicted to gain under 4 meV more in the first or 8 meV in the second, and that gain is counted. One that runs out of steps may have up to 50 meV left. The size correction (after Kumagai and Oba) uses a static permittivity of 7.7 to 11.6 by axis.", "Where Cu has a partly filled d or f shell, its levels are less sure, since r²SCAN misplaces such a shell.", "A charge more negative than −1 would be unusual for this defect, and isn't counted. Its last electrons may be trapped on the host's atoms beside it. Whether a charge more negative than 0 is stable isn't known, since that turns on an energy that this method can't give.", "O₂ is taken as no richer than at 1000 K and 1 bar, and all else is at 0 K.", "Each charge's spin was chosen in PBEsol, at a k-point that splits degenerate levels, so a higher one may be the true one. Only its likeliest places were calculated, so a lower one may have been missed. Only the nearest neighbours are listed, so longer bonds may be left out. HSE06 often makes so wide a gap too narrow, by a few tenths of an eV or, in the widest, by over 2 eV, so levels may lie further from one edge or both than is given, and one just inside the true gap may be missed. The edges' error also passes into the formation energies of charged states, and of those with a shallow or localised carrier.", "The remaining notes are on the crystal's structure and ground state.", "r²SCAN binds monovalent Cu in oxides too weakly against divalent Cu and the metal, by about 0.1 eV for each Cu atom in our test against measurement. So it makes Cu₂O unstable against CuO and Cu, though the real one is stable.", "r²SCAN puts Cu's and Ag's filled d levels too high, so such a compound's gap is typically 0.8 to 1.5 eV too narrow, and can close."], "caution": "Some of these results are doubtful; see the notes after them.", "structure": {"cell": {"a": 3.533, "c": 11.329}, "sites": [["Y", "2a", 0, 0, 0], ["Cu", "2c", "1/3", "2/3", 0.25], ["O", "4f", "1/3", "2/3", 0.0904]], "relaxed_in": "r²SCAN", "starting_structure": "a calculated one from the Materials Project"}, "values": {"host_band_gap_eV": 3.95, "stable_charges": [1, 0], "further_charges_may_be_stable": true, "transition_levels": [{"charges": "+1/0", "above_valence_band_eV": 2.7, "below_conduction_band_eV": 1.25}], "formation_energy_with_fermi_level_at_valence_band_top_eV": {"+1": 0.06, "0": 2.75}, "formation_energy_with_fermi_level_in_mid_gap_eV": 2.03, "growth_for_these_energies": {"favours_the_defect": "most", "chemical_potentials_from_elements_at_0_K_eV": {"Cu": 0.0}, "in_equilibrium_with": ["the phases into which the crystal would decompose, in its place", "elemental Cu"]}, "unpaired_electrons": {"+1": 0, "0": 1}, "capture_of_a_carrier": {"charge_before": 0, "captures": "hole", "zero_phonon_line_eV": 2.7, "relaxation_energy_eV": 0.71, "mean_phonon_energy_meV": 46, "huang_rhys_factor": null, "classical_barrier_to_nonradiative_capture_eV": 1.41, "emission_peak_if_radiative_eV": 1.99, "emission_width_at_300_K_eV": 0.5}}, "ground_state": {"method": "r²SCAN", "program": "our DFT code", "energy_above_hull_meV_per_atom": 20, "magnetic_order": "none"}, "notes_on_the_results": {"notes": ["Aligned by the mean electrostatic potential, HSE06's valence-band top lies 0.72 eV below r²SCAN's, and its conduction-band bottom 0.22 eV above r²SCAN's, whose gap is 3.00 eV with the supercell's settings. Unless it is said below, a deep level stays put while those edges move, so its depth changes by that edge's shift.", "At a charge of +1, it has 3 O at 2.16 to 2.19 Å and 3 Cu at 2.37 Å. At a charge of 0, with one unpaired electron and 59% of the atoms' spin on four Cu, it has 3 Cu at 2.32 Å and 4 O at 2.74 to 2.82 Å. At a charge of −2, with one unpaired electron and 57% of the atoms' spin on three Cu, it has 2 O at 2.07 to 2.40 Å and 3 Cu at 2.34 to 2.40 Å, and one Cu atom has moved 0.9 Å away from it. At a charge of −3, it has 3 Cu at 2.35 Å, 2 O at 2.35 to 2.47 Å and 3 Y at 3.22 to 3.33 Å, and one Cu atom has moved 0.9 Å away from it.", "These energies put the crystal 20 meV per atom above its competing phases of other formulas, which is within the functional's error, so it is taken as level with them, which narrows the chemical potentials' range or fixes them.", "At a charge of 0 the defect can capture a hole from the valence-band top, which frees 2.70 eV. The atoms then move, by 7.8 amu^½ Å in mass-weighted distance, and give 0.71 eV to phonons, so the emission peaks at 1.99 eV. Of that relaxation, 0.21 eV is the correction for the cell's size, mostly for the ions' polarisation beyond it. The motion and its forces are only those within the cell. By the forces that set off that motion, the phonons' mean energy is 46 meV, and so the Huang–Rhys factor is 15. That makes the band 0.42 eV wide at half its height in the cold, and 0.50 eV at 300 K. The two states' parabolas cross 1.4 eV up, which is the classical barrier to capture without light. Any error in HSE06's gap passes into these energies. Stiff modes rule the phonons' mean energy, and far softer ones the atoms' motion, so that Huang–Rhys factor can't be trusted. The hole is taken from its band's edge, though by this method it first traps itself in this crystal, by 0.19 eV, which would lower the zero-phonon line by as much. In our tests in GaN, this method's emission peaks were 0.15 to 0.9 eV too low.", "These numbers aren't settled, and are only for information. With the Fermi level at the valence-band top, the formation energy came out at 5.78 eV at a charge of −1, 8.75 eV at −2 and 12.49 eV at −3. Counted from the valence-band top, the runs put the level (0/−2) at 3.00 eV and the level (−2/−3) at 3.74 eV."]}, "run_times": {"this_property": ["Our DFT code, r²SCAN single point (8 atoms, 98 k-points): 5 s on 4 vCPUs (Intel Xeon 6975P-C).", "Our DFT code, HSE06 single point with band energies (8 atoms, 98 k-points, bands at 2 k-points): 18 s on 16 vCPUs (AMD EPYC).", "Our DFT code, r²SCAN single point with band energies (8 atoms, 192 k-points, bands at 4 k-points): 6 s on 4 vCPUs (AMD EPYC).", "Our DFT code, r²SCAN DFPT Γ-point phonons, permittivity and Born charges with their ground state (8 atoms, 98 k-points, further k-points of its own for the field's response): 65 s on 4 vCPUs (Intel Xeon Platinum 8259CL).", "pydefect, finite-size charge corrections, 18 runs: 2 to 3 s each on 4 vCPUs (AMD EPYC), summing to 45 s.", "Its runs, timed or not, include those on the perfect crystal, and any on an element, but not those behind its hull of competing phases."]}}